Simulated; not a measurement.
{"formula": "Ta2Ru3Zn", "space_group": "P4/mmm", "property": "pair of antisites", "of": {"defect": "Ta and Zn on each other's sites", "charge": 0}, "method": {"name": "r²SCAN supercell, relaxed in a fixed cell", "program": "dft", "known_error": "It wasn't checked against measurement; in our tests larger cells changed it by up to 0.52 eV, and may change it by more where the two atoms aren't neighbours or leave their sites."}, "notes": ["Two nearby atoms of unlike elements, from among Ru, Ta and Zn, were exchanged in a supercell of 54 atoms that repeats every 9.4 Å, and all atoms were relaxed in the fixed cell.", "An element's sites are numbered in the order in which the structure lists them.", "The values leave out spin–orbit coupling."], "caution": "Some of these results are doubtful; see the notes after them.", "structure": {"cell": {"a": 3.148, "c": 9.09}, "sites": [["Ta", "2g", 0, 0, 0.1808], ["Ru", "1c", 0.5, 0.5, 0], ["Ru", "2h", 0.5, 0.5, 0.3337], ["Zn", "1b", 0, 0, 0.5]], "relaxed_in": "r²SCAN", "starting_structure": "a calculated one from the Alexandria database"}, "values": {"energy_to_exchange_two_nearby_atoms_eV": -0.04}, "ground_state": {"method": "r²SCAN", "program": "dft", "energy_above_hull_meV_per_atom": 0, "magnetic_order": "none"}, "notes_on_the_results": {"notes": ["The cheapest pair is Ta–Zn (2.90 Å), whose exchange takes −0.04 eV. Since that is below zero, the crystal is lower with some atoms exchanged than in this order.", "The mean distance to the atoms that were nearest to each site goes from 2.72 to 2.74 Å with Zn on Ta's site (8 Ru and 1 Ta, which end at 2.71 to 2.94 Å) and from 2.73 to 2.75 Å with Ta on Zn's site (1 Zn, 1 Ta and 8 Ru, which end at 2.63 to 3.11 Å).", "A learned potential (PET-OMat) gave DFT its first guess, and found no other low minimum by pushing the atoms around this pair, leaving aside any in which it goes back. Further pairs were relaxed only with that potential, which puts Ru1–Ta (2.77 Å), Ru2–Ta (2.62 Å), Ru2–Zn (2.69 Å) and Ru1–Zn (5.06 Å) higher, though it can misrank them."]}, "run_times": {"this_property": ["The learned potential PET-OMat, relaxations of a supercell with an antisite pair (54 atoms, 5 defect positions): 15 s on 16 vCPUs (Intel Xeon).", "r²SCAN relaxation in a fixed cell, 2 runs (54 atoms, 3×3×3 k-mesh): 39 s (4 steps) and 75 s (5 steps) on 16 vCPUs.", "r²SCAN single point, 4 runs: from 20 s (6 atoms, 1,620 k-points) to 5.0 min (54 atoms, 180 k-points) on 16 vCPUs, summing to 12 min.", "r²SCAN single point (6 atoms, 243 k-points): 14 s on 4 vCPUs (Intel Xeon).", "Together these used 3.8 vCPU-hours.", "Its runs, timed or not, include those on the perfect crystal."]}}